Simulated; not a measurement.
{"formula": "Ti6BiN", "space_group": "R-3m", "property": "orbital make-up of the electronic states", "method": {"name": "r²SCAN, with Löwdin's projections of the states", "program": "our DFT code", "known_error": "In our tests on 61 crystals, our DFT code and VASP agreed within 0.05 eV on a centre and 1 point on a share nine times in ten, but another choice of orbitals often changes a share by 10 to 60% of itself, and typically moves a centre by 0.1 eV, or by 0.3 for an early metal's d and 0.7 for a metal's p."}, "notes": ["Our DFT code projects the states on free atoms' orbitals, made orthogonal by Löwdin's method, and our own script averages over energy, so counts and shares are approximate.", "A shell's centre is the mean energy of the middle 80% of its filled states, over all its element's atoms, and its marks are the means around their 10% and 90% points. Its count includes its share of the bonds, so a formally empty shell has one too.", "What a shell has below the lowest energy that is counted, as in the 2s bands of N, O and F, is left out, so its count can be short.", "Energies are from the Fermi level, and states are counted down to −12 eV, or −17 for Bi 6s. A shell may have gaps between its marks, so its centre is a mean and needn't be a level. Weight in a distant band can pull a mark far out, and the centre too.", "Densities of states are of both spins, and are converged to about 5%, except beside narrow peaks and in dips. Those at the Fermi level are averaged over about 0.1 eV, so beside a steep edge they take in its tail.", "The rest of the states lies in shells that aren't named, such as most elements' outer s, or in no orbital, as between the atoms. Most metals' empty p shells aren't projected on, so their neighbours' counts and shares take in part of that weight.", "These states are calculated without spin–orbit coupling, which would split Bi 6p."], "values": {"filled_shells": {"Ti 3d": {"electrons_per_atom": 2.9, "centre_eV": -1.52, "lower_mark_eV": -4.6, "upper_mark_eV": -0.4}, "Bi 6s": {"electrons_per_atom": 1.6, "centre_eV": -12.33, "lower_mark_eV": -12.4, "upper_mark_eV": -10.5}, "Bi 6p": {"electrons_per_atom": 3.8, "centre_eV": -4.1, "lower_mark_eV": -5.6, "upper_mark_eV": -2.4}, "N 2p": {"electrons_per_atom": 4.1, "centre_eV": -5.73, "lower_mark_eV": -6.2, "upper_mark_eV": -3.8}}, "states_at_the_fermi_level_per_eV_per_atom": 0.68, "mean_states_per_eV_per_atom_in_ranges_from_the_fermi_level": {"−1.5 to 0 eV": 1.0, "−0.3 to 0 eV": 0.58, "0 to 0.3 eV": 0.72, "0 to 1.5 eV": 1.22}, "shares_at_the_fermi_level_percent": {"Ti 3d": 93, "Bi 6p": 1, "N 2p": 1, "the rest": 5}, "states_at_the_fermi_level_per_eV_per_atom_of_its_element": {"Ti 3d": 0.85, "Bi 6s": 0.02, "Bi 6p": 0.063, "N 2p": 0.034}}, "structure": {"cell": {"a": 8.053, "c": 7.013}, "sites": [["Ti", "18h", 0.1269, 0.8731, 0.6489], ["Bi", "3a", 0, 0, 0], ["N", "3b", 0, 0, 0.5]], "relaxed_in": "r²SCAN", "starting_structure": "a calculated one from the Alexandria database"}, "ground_state": {"method": "r²SCAN", "program": "our DFT code", "energy_above_hull_meV_per_atom": 74, "magnetic_order": "none"}, "notes_on_the_results": {"notes": ["Within 1.5 eV of the Fermi level the density of states, per eV and atom and averaged over about 0.1 eV, is highest (1.96) at +1.25 eV. It stays above half of that from +0.43 to +1.48 eV. Within 1.5 eV of the Fermi level it is lowest (0.42) at −0.25 eV."]}, "run_times": {"this_property": ["Our DFT code, r²SCAN single point with density of states (8 atoms, 7×7×7 k-mesh, 13×13×13 k-mesh for the density of states): 13 s on 16 vCPUs (AMD EPYC)."]}}